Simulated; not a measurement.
{"formula": "Ti5Al2Sb", "space_group": "I4/mcm", "property": "Mössbauer parameters", "of": {"nucleus": "121Sb"}, "method": {"name": "r²SCAN", "program": "dft", "known_error": "In our tests its isomer shifts missed 16 measured ones by 0.5 mm/s on average, and its quadrupole couplings missed 83 measured ones of various elements, three of them Sb's, by 10% in the median."}, "notes": ["The parameters are for atoms at rest. Velocities are for the γ ray of 37.13 keV. The coupling is eQVzz, for the ground level's tabulated quadrupole moment Q of −543 mb (Stone, IAEA, INDC(NDS)-0833, 2021).", "The hyperfine field rests on the calculated magnetic order, leaves out its orbital and dipolar parts, and isn't given as a value. At Sb in Pd₂MnSb it was 15% too large (Phys. Rev. C 13, OSTI 7362589).", "The isomer shift is against InSb, from the density at the nucleus by a straight line that is fitted to the measured shifts of 16 sites. In our tests that line put InSb itself at +0.47 mm/s, and not at zero. How well it ranks similar crystals hasn't been tested.", "Spin–orbit coupling is left out, which can move the gradients at and beside Sb. In our tests it moved some heavy elements' by next to nothing, and Bi's in Bi₂Se₃ by over half.", "The gradients are those of the magnetic state, whose order, uneven filling of the orbitals or slight distortion can give a site a gradient or an asymmetry that the structure's symmetry forbids."], "caution": "The crystal's structure or ground state is in some doubt; see the notes after the results.", "values": {"sites": {"Sb": {"isomer_shift_mm_per_s": 2.37, "quadrupole_coupling_mm_per_s": -0.87, "Vzz_1e21_V_per_m2": 1.98, "asymmetry": 0.16, "Vzz_axis": "along c (towards a neighbouring Ti)", "contact_hyperfine_field_T": null}}}, "structure": {"cell": {"a": 6.925, "c": 11.612}, "sites": [["Ti", "4c", 0, 0, 0], ["Ti", "16l", 0.1596, 0.6596, 0.1541], ["Al", "8h", 0.3659, 0.8659, 0], ["Sb", "4a", 0, 0, 0.25]], "relaxed_in": "r²SCAN", "starting_structure": "a calculated one from the Alexandria database"}, "ground_state": {"method": "r²SCAN", "program": "dft", "energy_above_hull_meV_per_atom": 75, "magnetic_order": "antiferromagnetic"}, "notes_on_the_results": {"notes": ["At Sb the calculation gives a contact hyperfine field of size 1.7 T.", "By Löwdin's projections, Sb's valence shell holds 1.50 s and 3.84 p electrons, of which the p orbital along the axis of Vzz holds 1.28 electrons, and the two across it 1.28 each on average. These counts move charge from anions to cations, so they compare only between sites with like neighbours, and to about 0.03 electron. In our tests an imbalance of under 0.2 electron followed the gradient poorly. In a few test crystals an s electron was worth about −19 mm/s of shift, and a p electron +1.", "The remaining notes are on the crystal's structure and ground state.", "DFT often gives a metal weak moments that the real one lacks, so this one's may not be real."]}, "run_times": {"this_property": ["r²SCAN single point with electric field gradients, 2 runs (32 atoms, spin-polarised): 73 s (100 k-points) and 85 s (192 k-points) on 16 vCPUs (AMD EPYC).", "r²SCAN single point (32 atoms, 150 k-points, spin-polarised): 2.1 min on 16 vCPUs (AMD EPYC).", "Together these used 76 vCPU-minutes."]}}